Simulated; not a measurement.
{"material": "amorphous C₉₁H₉ at 2.276 g/cm³", "nominal_atomic_percent": {"C": 91.0, "H": 9.0}, "how_its_cells_were_made": "Learned potentials (NEPs) cooled 6 melts of about 110 atoms (starting temperature 4000 K) at 140 to 560 K/ps, at the stated density. Of several coolings of each, the amorphous one of lowest energy was annealed by the learned potential PET-MAD. The amorphous ones were 3 from NEP89. VASP, in r²SCAN+rVV10 without spin, then relaxed each glass's atoms at 0 K. Springs hindered gas molecules from forming while it was hot. The density is an input. So fast a quench leaves far more dangling bonds than a real film has, and the composition may really crystallise or unmix.", "cells": 3, "density": {"method": "It's an input.", "g_per_cm3": 2.28}, "pressure": {"method": "The static pressure at that density, in r²SCAN+rVV10 by our DFT code.", "known_error": "It was within 1.5 GPa of VASP's in 19 films. It depends on the quench, and isn't a prediction of a deposited film's stress.", "gpa": 3.4}, "thermal_conductivity": {"method": "Calculated by the harmonic theory of Allen and Feldman, in r²SCAN+rVV10 without spin, by our plane-wave PAW DFT code. That relaxed each cell's atoms again at its volume, to 0.003 eV/Å, and found its force constants by perturbation theory, at 500 eV and the k-point (¼, ¼, ¼). They were interpolated to 4×4×4 wavevectors. The long-ranged forces of the Born charges are left out in every cell, where the filled and empty levels at that k-point, which may be a defect's, lie within 0.5 eV, and the levels there are smeared by 0.05 eV. A mode's diffusivity sums its couplings to the others by the heat flux, and we gave that sum's delta function a Gaussian's standard deviation of 2.6 meV, which is four spacings of the lower half of the modes. The modes have Bose–Einstein statistics, and the structure is frozen at every temperature. Anharmonicity, the long free paths of sound waves, any electrons' heat and a film's interfaces are left out.", "known_error": "It failed its check, and can read far too low. For 17 films of silicon nitride, silicon and carbon at room temperature, it gave a median 0.7 of the measured value, and 0.4 to 1.0 for eight in ten. It told them apart no better than one constant does. Hydrogenated silicon came out at a third of the measured value, and a bulk diamond-like carbon at under a tenth. Three carbon films read 0.8 to 1.5 at room temperature, and 0.4 to 0.9 at 100 K.", "numerical_tests": "In tests on ten networks' cells, more k-points moved the value at 300 K by 1% or less, and the Born charges' forces by up to 3%. Twice the atoms raised silicon's by 11%. VASP's force constants, with our own sum, agreed within about 1% in one cell.", "cautions": ["Some of these results are doubtful; see the notes after them."], "at_300_k_w_per_m_k": 1.58, "its_standard_error_over_the_cells": 0.03, "by_cell_at_300_k_w_per_m_k": {"1": 1.6, "2": 1.62, "3": 1.52}, "thermal_diffusivity_at_300_k_mm2_per_s": 0.882, "by_temperature_w_per_m_k": {"100 K": 0.411, "150 K": 0.735, "200 K": 1.05, "250 K": 1.34, "300 K": 1.58, "400 K": 1.96, "500 K": 2.21, "600 K": 2.38}, "notes_on_the_results": {"cautions": ["In every cell, halving or doubling the Gaussian changes the value at 100 K by 15 to 21%."]}}, "minimum_thermal_conductivity": {"method": "Cahill and Pohl's formula, for comparison, with the speeds of sound from Voigt's averages of VASP's r²SCAN+rVV10 elastic constants. For those a learned potential proposed how the ions follow a strain.", "known_error": "For 17 films, the value at 300 K was a median 0.75 of the measured one, and 0.55 to 1.5 for eight in ten. It told them apart no better than one constant does.", "longitudinal_and_transverse_speeds_km_per_s": [12.0, 6.96], "at_300_k_w_per_m_k": 1.8, "at_high_temperature_w_per_m_k": 3.6}, "thermodynamics": {"method": "Our harmonic sums over the same r²SCAN+rVV10 modes of our DFT code, at constant volume.", "known_error": "They weren't checked against measurements. They leave out anharmonicity, expansion, the glass transition and the configurational entropy.", "heat_capacity_j_per_g_k": {"100 K": 0.131, "150 K": 0.28, "200 K": 0.448, "250 K": 0.621, "300 K": 0.789, "400 K": 1.09, "500 K": 1.33, "600 K": 1.51}, "vibrational_entropy_at_300_k_j_per_k_and_mole_of_atoms": 5.37, "zero_point_energy_mev_per_atom": 177.0}, "vibrations": {"method": "Our sums over the same harmonic r²SCAN+rVV10 modes and Allen–Feldman diffusivities of our DFT code, with the cells pooled. A participation ratio is 1 where all atoms share a mode's energy equally.", "known_error": "They weren't checked against measurements. In four cells of various glasses, VASP's wavenumbers agreed within about 5 cm⁻¹ (root mean square). So small a cell describes the lowest band poorly, and overstates a localised mode's participation ratio.", "columns": ["per cent of the modes", "their mean diffusivity in mm²/s", "per cent of the conductivity at 300 K", "their mean participation ratio at Γ"], "by_wavenumber_per_cm": {"0 to 200": [3.3, 1.738, 18.2, 0.34], "200 to 400": [10.6, 1.085, 31.5, 0.45], "400 to 600": [14.3, 0.819, 24.1, 0.46], "600 to 800": [17.1, 0.685, 16.3, 0.48], "800 to 1000": [12.5, 0.62, 6.7, 0.34], "1000 to 1200": [11.4, 0.436, 2.4, 0.32], "1200 to 1400": [14.0, 0.169, 0.6, 0.26], "1400 to 1600": [11.0, 0.074, 0.1, 0.14], "1600 to 1800": [2.3, 0.011, 0.0, 0.04], "1800 to 2000": [0.1, 0.0, 0.0, 0.02], "2000 to 2200": [0.2, 0.001, 0.0, 0.02], "2800 to 3000": [0.3, 0.0, 0.0, 0.01], "3000 to 3200": [1.6, 0.0, 0.0, 0.01], "3200 to 3400": [1.1, 0.0, 0.0, 0.01]}}, "notes_on_the_results": {"remarks": ["3 of the 6 melts ended with crystallites or stacked layers, and are left out."]}, "run_times": ["r²SCAN+rVV10 relaxation, perturbation theory and Allen–Feldman sums in our DFT code, 3 runs (110 atoms): 388 to 462 s each on 16 vCPUs (AMD EPYC, Intel Xeon)."]}